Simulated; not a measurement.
{"material": "amorphous Ta₅₅Hf₂₇Zr₁₀Nb₈ oxide", "family": "optical oxide films and glasses", "design": {"base": "Ta", "second": "Hf", "second_percent": 27, "third": "Nb", "third_percent": 8, "fourth": "Zr", "fourth_percent": 10}, "nominal_atomic_percent": {"Hf": 8.14, "Nb": 2.41, "O": 69.83, "Ta": 16.59, "Zr": 3.02}, "method": "One cell of this glass, which learned potentials quenched from the melt and DFT then relaxed. One cell's values scatter about the glass's. Springs kept the hot anions from pairing. So fast a quench leaves more disorder than a real glass has, and the composition may really crystallise or unmix. VASP then calculated the cells in r²SCAN+rVV10 at one k-point, without spin. A cell counts as relaxed if no force is over 0.15 eV/Å. A learned potential proposes how the ions follow a strain or a field, and directions in which it slides are pinned. That can leave one cell's modulus a fifth too high. The moduli are Voigt's averages, an upper bound. Neighbours are counted within 1.32 times the cation's usual distance to its three nearest anions, and their means are over the cations. The mean bond length averages each kind of bond's median. The formation energy is from the elements' crystals and molecules, whose runs had their own cutoff and k-meshes, with no correction. The electrons' responses are plain r²SCAN's. The spectrum is of independent electrons on a finer mesh, with the empty bands raised by HSE06's shift. Tauc's line is fitted where α is 30,000 to 200,000 per cm, and no gap is given where it ends well below the cells' lowest transitions. The index is at 633 nm, from ε∞ in a finite field, with that spectrum's dispersion.", "check_against_measurements": {"summary": "Against measurements on dense films and bulk glasses of oxides and oxynitrides, this method's mean error, and its root-mean-square error in a change, were: density 1% low and 5% (45 cases); Young's modulus 18% low and 21% (29 cases); index 1% high and 3% (34 cases); dielectric constant κ 3% low and 37% (76 cases); Tauc gap 13% low and 23% (31 cases, and 1 with no value). Over amorphous materials of all sorts, they were 1% high and 2% for 50 bond lengths, and 1% high and 13% for 53 coordination numbers. No formation energy or thermal conductivity was compared.", "properties": {"density": {"bar": "met", "least_change_taken_as_resolved": "12%"}, "Young's modulus": {"bar": "missed, with an error in a change of 21% (23% among films), against a bar of 11% and 64% for predicting no change", "least_change_taken_as_resolved": "26%"}, "refractive index": {"bar": "missed, with an error in a change of 4.1% among films, against a bar of 3.5% and 19% for predicting no change", "least_change_taken_as_resolved": "7%"}, "dielectric constant κ": {"bar": "missed, with an error in a change of 37% (45% among films), against a bar of 15% and 90% for predicting no change", "least_change_taken_as_resolved": "57%"}, "Tauc gap": {"bar": "missed, with an error in a change of 23%, against a bar of 9% and 39% for predicting no change", "least_change_taken_as_resolved": "26%"}, "mean bond length": {"bar": "missed, with an error in a change of 2.7% among films, against a bar of 2% and 22% for predicting no change", "least_change_taken_as_resolved": "4%"}, "mean coordination number": {"bar": "missed, with an error in a change of 13% (15% among films), against a bar of 10% and 69% for predicting no change", "least_change_taken_as_resolved": "17%"}}}, "atoms_in_the_cell": {"Hf": 8, "Nb": 3, "O": 72, "Ta": 17, "Zr": 3}, "density_g_per_cm3": 7.353, "youngs_modulus_gpa": 101.872, "mean_coordination": 6.0, "mean_bond_length_angstrom": 2.027, "formation_energy_ev_per_atom": -3.222, "static_dielectric_constant": 17.86, "refractive_index": 2.089, "tauc_gap_ev": 4.681, "bulk_modulus_gpa": 66.585, "shear_modulus_gpa": 40.912, "electronic_dielectric_constant": 4.194, "hse06_gap_between_levels_at_gamma_ev": 4.453, "failures": [], "structure_from_the_learned_potential": {"cubic_cell_side_angstrom": 11.194, "positions_angstrom": {"Hf": [[6.358, 8.989, 3.742], [5.554, 2.105, 3.57], [4.468, 8.797, 8.35], [7.335, 0.298, 9.053], [9.073, 7.177, 4.866], [5.856, 5.706, 3.242], [0.651, 2.276, 0.62], [8.774, 0.579, 5.076]], "Nb": [[0.437, 9.352, 4.834], [10.776, 10.303, 10.836], [2.398, 0.603, 9.094]], "O": [[3.439, 8.279, 1.282], [5.295, 2.715, 5.785], [1.62, 4.894, 9.068], [9.292, 0.665, 9.071], [7.084, 1.677, 2.046], [0.215, 2.613, 9.814], [7.996, 9.053, 5.034], [4.207, 0.829, 4.622], [8.839, 0.129, 3.082], [9.148, 4.539, 10.206], [9.849, 2.364, 1.152], [7.652, 11.14, 6.788], [0.769, 1.481, 4.494], [2.622, 5.551, 5.667], [6.684, 3.915, 3.421], [10.493, 6.278, 8.718], [2.619, 3.679, 0.172], [0.49, 0.102, 9.351], [5.056, 8.169, 10.155], [6.242, 6.567, 1.164], [2.357, 1.066, 10.833], [5.756, 10.307, 8.065], [11.147, 4.011, 5.64], [7.113, 3.802, 0.814], [8.66, 7.68, 6.99], [10.668, 9.019, 9.252], [5.018, 5.673, 5.164], [2.14, 7.836, 3.902], [9.054, 5.187, 1.652], [1.177, 1.158, 7.358], [0.545, 9.558, 2.947], [4.101, 3.685, 3.75], [8.849, 2.631, 4.538], [1.784, 2.492, 2.347], [3.761, 0.559, 7.138], [3.909, 5.808, 10.358], [6.668, 5.135, 9.531], [10.611, 3.81, 3.124], [7.297, 6.921, 3.794], [8.023, 9.429, 8.698], [6.628, 0.349, 11.07], [10.323, 10.501, 5.37], [1.962, 10.058, 5.601], [0.821, 9.082, 0.388], [5.992, 7.811, 7.373], [5.972, 10.665, 2.674], [7.35, 2.394, 9.812], [6.098, 1.578, 7.937], [8.848, 5.325, 5.458], [1.675, 4.814, 3.053], [1.058, 6.712, 1.428], [6.776, 1.015, 4.779], [8.546, 7.328, 10.407], [4.548, 4.33, 7.821], [4.802, 7.687, 3.764], [0.174, 0.377, 0.815], [7.686, 9.001, 2.179], [4.661, 2.477, 1.612], [3.448, 8.023, 6.719], [5.694, 9.87, 5.592], [3.113, 10.069, 9.116], [10.3, 6.743, 3.29], [4.1, 5.556, 1.881], [0.165, 4.536, 0.364], [9.727, 1.649, 6.59], [2.939, 2.462, 8.739], [9.008, 10.314, 0.248], [4.998, 3.12, 10.201], [2.512, 3.006, 5.589], [7.677, 3.735, 7.24], [10.275, 3.557, 7.966], [10.924, 7.832, 5.553]], "Ta": [[6.381, 3.577, 8.579], [7.699, 10.789, 1.702], [4.064, 4.134, 5.9], [10.716, 1.583, 8.252], [0.988, 3.3, 4.291], [3.217, 4.101, 9.546], [5.539, 0.558, 6.313], [9.289, 3.664, 6.132], [3.176, 3.845, 2.022], [4.577, 7.031, 0.355], [1.655, 8.346, 1.93], [10.957, 5.429, 2.14], [7.223, 9.113, 6.917], [6.182, 2.268, 0.277], [3.44, 7.141, 5.114], [9.374, 7.831, 8.825], [10.875, 4.605, 9.581]], "Zr": [[8.634, 3.207, 2.37], [7.817, 5.632, 11.178], [2.414, 0.81, 5.626]]}}, "structure_relaxed_by_dft": {"cubic_cell_side_angstrom": 11.192, "positions_angstrom": {"Hf": [[6.343, 9.011, 3.74], [5.546, 2.065, 3.57], [4.463, 8.794, 8.348], [7.34, 0.291, 9.06], [9.066, 7.185, 4.871], [5.87, 5.706, 3.229], [0.632, 2.277, 0.626], [8.773, 0.569, 5.086]], "Nb": [[0.442, 9.349, 4.823], [10.783, 10.302, 10.84], [2.397, 0.605, 9.105]], "O": [[3.445, 8.281, 1.283], [5.3, 2.692, 5.793], [1.624, 4.893, 9.055], [9.291, 0.662, 9.09], [7.088, 1.672, 2.039], [0.21, 2.621, 9.823], [7.997, 9.08, 5.025], [4.194, 0.823, 4.616], [8.847, 0.141, 3.084], [9.145, 4.541, 10.195], [9.831, 2.37, 1.129], [7.645, 11.15, 6.806], [0.782, 1.465, 4.476], [2.631, 5.542, 5.682], [6.676, 3.905, 3.409], [10.493, 6.288, 8.715], [2.624, 3.678, 0.162], [0.486, 0.116, 9.365], [5.067, 8.17, 10.155], [6.25, 6.572, 1.174], [2.359, 1.057, 10.844], [5.754, 10.303, 8.065], [11.159, 3.987, 5.636], [7.111, 3.808, 0.817], [8.655, 7.687, 6.985], [10.674, 9.029, 9.248], [5.011, 5.669, 5.138], [2.123, 7.837, 3.899], [9.061, 5.188, 1.645], [1.17, 1.142, 7.36], [0.512, 9.55, 2.938], [4.092, 3.657, 3.758], [8.857, 2.627, 4.533], [1.769, 2.499, 2.339], [3.763, 0.552, 7.14], [3.905, 5.808, 10.353], [6.657, 5.134, 9.532], [10.611, 3.807, 3.124], [7.292, 6.934, 3.804], [8.022, 9.434, 8.7], [6.626, 0.343, 11.076], [10.328, 10.501, 5.374], [1.969, 10.051, 5.596], [0.813, 9.074, 0.387], [5.987, 7.808, 7.366], [5.96, 10.705, 2.701], [7.356, 2.391, 9.823], [6.091, 1.577, 7.962], [8.863, 5.331, 5.463], [1.686, 4.81, 3.047], [1.058, 6.709, 1.424], [6.784, 1.018, 4.786], [8.552, 7.339, 10.411], [4.55, 4.319, 7.813], [4.797, 7.695, 3.759], [0.179, 0.375, 0.824], [7.659, 9.007, 2.173], [4.659, 2.47, 1.614], [3.441, 8.029, 6.715], [5.698, 9.877, 5.598], [3.117, 10.067, 9.11], [10.294, 6.756, 3.29], [4.113, 5.543, 1.88], [0.166, 4.549, 0.355], [9.714, 1.645, 6.597], [2.931, 2.456, 8.735], [9.007, 10.328, 0.252], [4.996, 3.121, 10.195], [2.515, 2.994, 5.593], [7.679, 3.72, 7.239], [10.282, 3.557, 7.96], [10.914, 7.834, 5.555]], "Ta": [[6.377, 3.572, 8.573], [7.707, 10.802, 1.701], [4.064, 4.124, 5.874], [10.713, 1.584, 8.262], [1.004, 3.293, 4.272], [3.231, 4.106, 9.53], [5.538, 0.567, 6.331], [9.301, 3.659, 6.131], [3.189, 3.834, 2.006], [4.581, 7.033, 0.358], [1.654, 8.344, 1.938], [10.956, 5.431, 2.145], [7.214, 9.118, 6.91], [6.186, 2.269, 0.275], [3.439, 7.141, 5.111], [9.374, 7.844, 8.822], [10.884, 4.612, 9.576]], "Zr": [[8.63, 3.203, 2.384], [7.824, 5.634, 11.168], [2.405, 0.803, 5.636]]}}, "run_times": ["melt and quench on the learned potential PET-MAD-S 1.6 (with VASP's single points, to correct its pressure), 6 runs (96 to 103 atoms): 5,649 to 7,547 s each on 4 vCPUs (AMD EPYC).", "r²SCAN+rVV10 relaxation in VASP, 6 runs (96 to 103 atoms): 512 to 1,317 s each on 16 vCPUs (AMD EPYC, Intel Xeon).", "r²SCAN response to a field in VASP, 4 runs (96 to 103 atoms): 1,163 to 2,489 s each on 16 vCPUs (AMD EPYC, Intel Xeon).", "r²SCAN+rVV10 force constants in VASP, 4 runs (96 to 103 atoms): 473 to 1,091 s each on 16 vCPUs (AMD EPYC, Intel Xeon).", "r²SCAN+rVV10 elastic constants in VASP, 6 runs (96 to 103 atoms): 1,268 to 1,476 s each on 16 vCPUs (AMD EPYC, Intel Xeon).", "HSE06 levels in VASP, 4 runs (96 to 103 atoms): 218 to 370 s each on 16 vCPUs (AMD EPYC, Intel Xeon).", "r²SCAN optical spectrum in VASP, 4 runs (96 to 103 atoms): 590 to 876 s each on 16 vCPUs (AMD EPYC, Intel Xeon)."]}